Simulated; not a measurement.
{"formula": "FePS", "space_group": "P2_1/c", "property": "point defect", "of": {"defect": "Cl on S's site"}, "method": {"name": "r²SCAN supercell at one k-point, searched from several starting structures in PBEsol, corrected for its size, and set against HSE06's band edges", "program": "VASP 6.6.1, with our DFT code for the band edges and the permittivity, and pydefect 0.10.1 for the correction", "known_error": "Twenty donors' levels were 0.15 eV from measured ones on average, but the seven deeper than 0.1 eV were 0.4 off and the worst 1.4; formation energies were 0.5 eV off for Schottky and Frenkel pairs, nearly all in halides, and a like calculation of neutral oxygen vacancies was 0.8 eV off."}, "notes": ["Charges from +1 to −1 were calculated, in a supercell of 72 atoms whose images lie 10.5 Å apart. There, at one mean-value k-point, away from Γ, VASP relaxed ten defect structures with PBEsol, and then, with r²SCAN, the best at each charge that the defect held. A relaxation stops, often at its first step in the second functional, once it is predicted to gain under 4 meV more in the first or 8 meV in the second, and that gain is counted. One that runs out of steps may have up to 50 meV left. The size correction (after Kumagai and Oba) uses a static permittivity of 27 to 31 by axis.", "Cl₂ is taken as no richer than at 1000 K and 1 bar, and all else is at 0 K.", "Only the nearest neighbours are listed, so longer bonds may be left out. HSE06 may make the gap of a non-magnetic compound of Fe far too wide, as it does pyrite's by over 1 eV, so levels may lie nearer one edge or both than is given. The edges' error also passes into the formation energies of charged states, and of those with a shallow or localised carrier."], "caution": "The crystal's structure or ground state is in some doubt; see the notes after the results.", "values": {"host_band_gap_eV": 1.2, "stable_charges": [1, 0], "transition_levels": [{"charges": "+1/0", "above_valence_band_eV": 0.74, "below_conduction_band_eV": 0.46}], "formation_energy_with_fermi_level_at_valence_band_top_eV": {"+1": 1.22, "0": 1.96, "-1": 3.3}, "formation_energy_with_fermi_level_in_mid_gap_eV": 1.82, "growth_for_these_energies": {"favours_the_defect": "most", "chemical_potentials_from_elements_at_0_K_eV": {"Cl": -1.23, "S": -0.36}, "in_equilibrium_with": ["the phases into which the crystal would decompose, in its place", "solid FeS₂ from the Materials Project", "solid FeCl₂ from the Materials Project"]}, "unpaired_electrons": {"+1": 0, "0": 1}, "capture_of_a_carrier": {"charge_before": 0, "captures": "hole", "zero_phonon_line_eV": 0.74, "relaxation_energy_eV": 0.17, "mean_phonon_energy_meV": 41, "huang_rhys_factor": 4.1, "classical_barrier_to_nonradiative_capture_eV": 0.49, "emission_peak_if_radiative_eV": 0.57, "emission_width_at_300_K_eV": 0.24}}, "structure": {"cell": {"a": 5.5, "b": 5.489, "c": 5.544, "beta": 111.11}, "sites": [["Fe", "4e", 0.2235, 0.0008, 0.2075], ["P", "4e", 0.3524, 0.6264, 0.1266], ["S", "4e", 0.1596, 0.1255, 0.8162]], "relaxed_in": "r²SCAN", "starting_structure": "a calculated one from the Materials Project"}, "ground_state": {"method": "r²SCAN", "program": "our DFT code", "energy_above_hull_meV_per_atom": 37, "magnetic_order": "none"}, "notes_on_the_results": {"notes": ["Aligned by the mean electrostatic potential, HSE06's valence-band top lies 0.45 eV below r²SCAN's, and its conduction-band bottom 0.09 eV above r²SCAN's, whose gap is 0.65 eV with the supercell's settings. Unless it is said below, a deep level stays put while those edges move, so its depth changes by that edge's shift.", "No negative state was found to be stable in the gap (though the crossing (0/−1) lies only 0.15 eV inside the conduction band).", "At a charge of +1, it has 3 Fe at 2.18 to 2.22 Å and 1 P at 2.43 Å, where S had 3 Fe at 2.19 Å and 1 P at 2.22 Å. At a charge of 0, with one unpaired electron and 65% of the atoms' spin on two Fe, it has 3 Fe at 2.24 Å and 1 P at 2.42 Å, where S had 3 Fe at 2.19 Å and 1 P at 2.22 Å.", "These energies put the crystal 15 meV per atom above its competing phases of other formulas, which is within the functional's error, so it is taken as level with them, which narrows the chemical potentials' range or fixes them.", "At a charge of 0 the defect can capture a hole from the valence-band top, which frees 0.74 eV. The atoms then move, by 1.1 amu^½ Å in mass-weighted distance, and give 0.17 eV to phonons, so the emission peaks at 0.57 eV. Of that relaxation, 0.02 eV is the correction for the cell's size, mostly for the ions' polarisation beyond it. The motion and its forces are only those within the cell. By the forces that set off that motion, the phonons' mean energy is 41 meV, and so the Huang–Rhys factor is 4.1. That makes the band 0.19 eV wide at half its height in the cold, and 0.24 eV at 300 K. The two states' parabolas cross 0.49 eV up, which is the classical barrier to capture without light. Any error in HSE06's gap passes into these energies. Stiff modes rule the phonons' mean energy, so the Huang–Rhys factor is a lower bound. In our tests in GaN, this method's emission peaks were 0.15 to 0.9 eV too low.", "The remaining notes are on the crystal's structure and ground state.", "The crystal lies 37 meV per atom above another structure of this formula, one from our own calculations in space group P2_1/c too but with its atoms arranged differently.", "At its size, the gap in r²SCAN is typically 20 to 40% too narrow, by our tests, and can be under half the real one."]}, "run_times": {"this_property": ["Our DFT code, r²SCAN single point (12 atoms, 72 k-points): 7 s on 4 vCPUs (AMD EPYC).", "Our DFT code, HSE06 single point with band energies (12 atoms, 96 k-points, bands at 4 k-points): 2.2 min on 16 vCPUs (AMD EPYC).", "Our DFT code, r²SCAN single point with band energies (12 atoms, 144 k-points, bands at 4 k-points): 12 s on 4 vCPUs (AMD EPYC).", "Our DFT code, r²SCAN DFPT Γ-point phonons, permittivity and Born charges with their ground state (12 atoms, 150 k-points, further k-points of its own for the field's response): 37 s on 16 vCPUs (AMD EPYC).", "pydefect, finite-size charge corrections, 12 runs: 2 to 3 s each on 4 vCPUs (AMD EPYC), summing to 29 s.", "Its runs, timed or not, include those on the perfect crystal, and any on an element, but not those behind its hull of competing phases."]}}